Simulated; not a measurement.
{"material": "YNi₃ on 6H-SiC(0001)", "family": "contacts to silicon carbide", "design": {"semiconductor": "6H-SiC", "face": "(0001)", "contact": "YNi3"}, "name": "YNi₃ on 6H-SiC(0001)", "semiconductor": "6H-SiC", "semiconductor_face": "(0001)", "contact": "YNi3", "contact_structure": "relaxed from COD 2310248", "contact_space_group": "R-3m", "spin": "none, so any magnetic order is left out", "terminating_element": null, "segregated_element": null, "method": "Periodic cells of alternating semiconductor and contact, each with two interfaces and its own orientation of the contact, which takes the strain. The learned potential PET-MAD chose each cell's endings and arrangement. Our DFT code then relaxed all but the semiconductor's middle in r²SCAN (PAW, 480 eV). A barrier joins r²SCAN's Fermi level to the bulk's HSE06 band edges through the electrostatic potential in that middle, with spin–orbit coupling in the valence edge. It is the named face's, and the interface energy is the mean of that face's and the opposite one's. The interface energy is against the bulk semiconductor and the strained contact, whose strain energy is the learned potential's, at the chemical potentials given, and against the pure element for any added atoms. A relaxation has settled once its forces are under 0.12 eV/Å and the next step promises under 0.03 eV, or once they are under 0.35 eV/Å and two steps have gained under 0.03 eV.", "check_against_measurements": {"summary": "This method failed its comparison with measurements on such contacts. Against 8 published barriers of cleanly laid or reacted contacts on bare 6H-SiC, it was 0.39 eV off (root mean square), and 0.18 eV too high on average. Seven more, on oxygen-covered 3C-SiC, were 0.71 eV too low. Over all 15, the difference between two contacts was 0.51 eV off, which is worse than the 0.41 eV of predicting none, and had the right sign in only 12 of 23 pairs that differ by 0.2 eV or more. Most compounds, and interface energies, are unchecked. The calculated gaps are 0.11 to 0.14 eV under the measured ones in Hara's thesis (Kyoto University). So these values are this method's, and aren't known to be a real contact's.", "properties": {}}, "notes": ["with one cell, the barrier is that of the arrangement found, and another search could give a different one", "on this polar face the barrier is rough, as the potential's slope in the semiconductor's middle is followed in a straight line to the face", "every interface is clean and at 0 K; the search lets the outer 3 to 4 Å of each crystal mix, which for a reactive metal can take up most or all of the contact, as that may be only 11 Å thick", "the search is short and can miss the lowest arrangement, and the barriers have no image lowering or band bending", "the k-mesh is shifted to leave out the zone's centre, so states at a band's very edge aren't sampled; a negative barrier means that the Fermi level lies in the band, and its size is rough", "VASP supplied the band edges' small steps from the k-mesh to the true extrema, and the spin–orbit shift", "the search could add or remove outer atoms, so the element that meets the contact needn't be the one that usually ends this face"], "electron_barrier_eV": 1.36, "hole_barrier_eV": 1.55, "hse06_band_gap_eV": 2.91, "interface_energy_J_per_m2": 1.09, "values_are": "means over the cells", "cells_without_a_result": 0, "barrier_standard_error_eV": 0.27, "barrier_standard_error_is": "from the 0.27 eV by which such a contact's cells usually scatter", "chemical_potentials_against_the_elements_eV": {"Si": -0.36, "C": -0.36, "Y": -0.72, "Ni": -0.24}, "cells": [{"contact_face": "(0001)", "contact_strains_percent": [-4.7, -4.7], "area_angstrom2": 57.4, "formula": "C56Ni67Si64Y21", "electron_barrier_eV": 1.36, "hole_barrier_eV": 1.55, "interface_energy_J_per_m2": 1.09, "rough_electron_barrier_at_the_opposite_face_eV": 0.92, "k_mesh": [4, 4, 1], "largest_force_eV_per_angstrom": 0.067, "relaxation_settled": true, "thickest_mixed_layer_angstrom": 0.4, "contact_atoms": 88, "contact_atoms_over_3.6_angstrom_from_the_semiconductors": 63, "structure_from_the_learned_potential": {"lattice_angstrom": [[-1.538, 7.993, 0.0], [-6.153, -5.329, 0.0], [-0.936, -3.555, 42.612]], "species": ["Y", "Y", "Y", "Ni", "Ni", "Ni", "Ni", "Ni", "Ni", "Ni", "Ni", "Ni", "Ni", "Ni", "Ni", "Ni", "Ni", "Ni", "Si", "Si", "Si", "Si", "Si", "Si", "Si", "C", "C", "C", "C", "C", "C", "C", "Si", "Si", "Si", "Si", "Si", "Si", "Si", "C", "C", "C", "C", "C", "C", "C", "Si", "Si", "Si", "Si", "Si", "Si", "Si", "C", "C", "C", "C", "C", "C", "C", "Si", "Si", "Si", "Si", "Si", "Si", "Si", "C", "C", "C", "C", "C", "C", "C", "Si", "Si", "Si", "Si", "Si", "Si", "Si", "C", "C", "C", "C", "C", "C", "C", "Si", "Si", "Si", "Si", "Si", "Si", "Si", "C", "C", "C", "C", "C", "C", "C", "Si", "Si", "Si", "Si", "Si", "Si", "Si", "C", "C", "C", "C", "C", "C", "C", "Si", "Si", "Si", "Si", "Si", "Si", "Si", "C", "C", "C", "C", "C", "C", "C", "Si", "Si", "Si", "Si", "Si", "Si", "Si", "Ni", "Ni", "Ni", "Si", "Ni", "Y", "Y", "Y", "Ni", "Ni", "Ni", "Ni", "Ni", "Ni", "Ni", "Ni", "Ni", "Y", "Y", "Y", "Ni", "Ni", "Ni", "Y", "Y", "Y", "Ni", "Ni", "Ni", "Ni", "Ni", "Ni", "Ni", "Ni", "Ni", "Ni", "Ni", "Ni", "Y", "Y", "Y", "Ni", "Ni", "Ni", "Ni", "Ni", "Ni", "Ni", "Ni", "Ni", "Ni", "Ni", "Ni", "Y", "Y", "Y", "Ni", "Ni", "Ni", "Y", "Y", "Y", "Ni", "Ni", "Ni", "Ni", "Ni", "Ni", "Ni", "Ni", "Ni"], "cartesian_positions_angstrom": [[-2.184, 1.64, -13.25], [-6.721, 1.077, -13.248], [-3.402, -2.711, -13.247], [-1.542, -0.886, -13.156], [-4.615, 2.663, -13.149], [-6.153, -1.774, -13.156], [-4.299, -0.148, -13.124], [-5.675, -4.191, -13.121], [-2.333, 4.351, -13.12], [-2.943, -0.549, -11.096], [-2.673, 5.719, -11.094], [-0.542, 0.154, -11.095], [-4.603, 1.266, -11.11], [-3.414, 3.372, -11.11], [-5.83, 3.351, -11.108], [-4.873, -2.265, -11.057], [-6.376, -0.423, -11.056], [-1.066, 2.683, -11.054], [-4.599, 4.832, -9.898], [-2.75, 1.567, -9.897], [-6.499, 1.594, -9.898], [-5.873, -3.689, -9.698], [-4.639, -0.58, -9.699], [-1.796, 4.266, -9.697], [-1.54, -0.886, -9.5], [-4.611, 4.505, -7.955], [-6.212, 1.746, -7.955], [-3.023, 1.74, -7.955], [-6.102, -3.57, -7.843], [-1.58, 4.404, -7.842], [-4.627, -0.836, -7.843], [-1.539, -0.889, -7.703], [-4.616, 2.664, -7.4], [-4.593, -2.636, -7.239], [-1.524, 2.629, -7.239], [-6.191, 0.004, -7.239], [-3.091, 0.026, -7.182], [-3.095, 5.303, -7.182], [-7.662, 2.661, -7.181], [-4.61, -2.655, -5.351], [-6.166, 0.0, -5.351], [-3.085, 0.01, -5.317], [-4.616, 2.664, -5.432], [0.012, 0.001, -5.316], [-1.534, 2.653, -5.351], [-3.083, 5.317, -5.316], [-6.147, -3.549, -4.708], [-1.539, 4.433, -4.708], [-4.622, -0.884, -4.708], [-6.14, 1.777, -4.723], [-1.539, -0.888, -4.702], [-3.085, 1.788, -4.723], [-4.622, 4.428, -4.722], [-6.153, -3.553, -2.831], [-1.538, 4.441, -2.831], [-4.615, -0.888, -2.831], [-6.153, 1.776, -2.831], [-1.538, -0.888, -2.831], [-3.077, 1.776, -2.831], [-4.615, 4.441, -2.831], [-1.538, 0.888, -2.204], [-3.077, 3.553, -2.204], [-6.153, -1.776, -2.204], [-1.538, 6.217, -2.204], [-3.077, -1.776, -2.204], [-4.615, 0.888, -2.204], [-6.153, 3.553, -2.204], [-1.538, 0.888, -0.317], [-3.077, 3.553, -0.317], [-6.153, -1.776, -0.317], [-1.538, 6.217, -0.317], [-3.077, -1.776, -0.317], [-4.615, 0.888, -0.317], [-6.153, 3.553, -0.317], [-4.615, -2.664, 0.314], [-6.153, 0.0, 0.314], [-3.077, 0.0, 0.314], [-4.615, 2.664, 0.314], [0.0, 0.0, 0.314], [-1.538, 2.664, 0.314], [-3.077, 5.329, 0.314], [-4.615, -2.664, 2.206], [-6.153, 0.0, 2.206], [-3.077, 0.0, 2.206], [-4.615, 2.664, 2.206], [0.0, 0.0, 2.206], [-1.538, 2.664, 2.206], [-3.077, 5.329, 2.206], [-1.538, 0.888, 2.831], [-3.077, 3.553, 2.831], [-6.153, -1.776, 2.831], [-1.538, 6.217, 2.831], [-3.077, -1.776, 2.831], [-4.615, 0.888, 2.831], [-6.153, 3.553, 2.831], [-1.547, 0.889, 4.716], [-3.07, 3.558, 4.716], [-6.152, -1.783, 4.717], [-1.53, 6.216, 4.727], [-3.076, -1.776, 4.714], [-4.617, 0.9, 4.725], [-6.161, 3.546, 4.724], [-6.167, -3.562, 5.352], [-1.526, 4.437, 5.356], [-4.618, -0.88, 5.331], [-6.154, 1.777, 5.379], [-1.532, -0.888, 5.337], [-3.077, 1.792, 5.354], [-4.617, 4.434, 5.33], [-4.62, 4.428, 7.202], [-4.619, -0.873, 7.204], [-1.529, -0.887, 7.216], [-6.174, -3.569, 7.245], [-1.519, 4.436, 7.252], [-3.075, 1.804, 7.253], [-6.155, 1.779, 7.301], [-4.623, -2.661, 7.779], [-3.069, 0.009, 7.803], [-3.083, 5.32, 7.808], [-1.53, 2.672, 7.913], [-4.616, 2.679, 7.916], [-6.141, -0.005, 7.919], [-1.552, 7.985, 7.928], [-4.638, -2.646, 9.613], [-3.11, 5.302, 9.655], [-3.05, 0.014, 9.663], [-6.122, -0.02, 9.864], [-4.613, 2.69, 9.877], [-1.566, 7.968, 9.879], [-1.521, 2.679, 9.874], [-4.494, -0.926, 10.333], [-4.7, 4.558, 10.376], [-3.068, 1.727, 10.385], [-1.622, -0.999, 10.394], [-6.054, -3.528, 10.46], [-1.613, 4.52, 10.47], [-6.151, 1.763, 10.591], [-3.11, -1.602, 12.335], [-4.819, -3.598, 12.561], [-2.04, 5.529, 12.614], [-3.758, 0.68, 12.759], [-5.955, 1.668, 12.812], [-5.974, -1.179, 12.876], [-0.839, 0.253, 12.902], [-3.768, 3.497, 12.919], [-3.988, -2.664, 14.635], [-3.261, 5.807, 14.659], [-3.244, -0.474, 14.674], [-2.462, 1.78, 14.738], [-6.295, 3.119, 14.751], [-7.111, 0.899, 14.783], [-6.301, -3.12, 14.824], [-1.733, 4.018, 14.841], [-4.78, 1.328, 14.832], [-4.037, 3.583, 16.217], [-5.522, -0.891, 16.205], [-0.954, -0.024, 16.209], [-1.459, 2.658, 16.906], [-2.996, -1.772, 16.891], [-6.067, 1.778, 16.919], [-5.055, -3.555, 17.646], [-1.959, 5.321, 17.644], [-3.5, 0.895, 17.638], [-6.582, -1.777, 19.066], [-1.969, -0.891, 19.058], [-5.045, 2.666, 19.064], [-1.199, 1.333, 19.066], [-4.277, 4.887, 19.059], [-5.81, 0.445, 19.063], [-2.736, 3.11, 19.065], [-4.273, -1.332, 19.059], [-7.351, 2.218, 19.066], [-4.017, 3.555, 21.076], [-5.554, -0.888, 21.075], [-0.944, -0.0, 21.072], [-5.044, -3.554, 21.087], [-1.965, 5.331, 21.086], [-3.503, 0.889, 21.086], [-1.455, 2.67, 21.101], [-2.996, -1.78, 21.098], [-6.062, 1.775, 21.1], [-5.042, 2.666, 23.115], [-6.581, -1.774, 23.115], [-1.968, -0.888, 23.104], [-4.274, 4.884, 23.115], [-5.811, 0.443, 23.114], [-1.197, 1.333, 23.104], [-2.738, 3.11, 23.116], [-4.276, -1.333, 23.115], [-7.351, 2.22, 23.103], [-5.045, -3.556, 24.531], [-1.966, 5.332, 24.53], [-3.5, 0.886, 24.53], [-4.016, 3.552, 25.288], [-5.554, -0.889, 25.287], [-0.94, -0.001, 25.235], [-1.453, 2.672, 25.972], [-2.998, -1.783, 25.972], [-6.059, 1.77, 25.972], [-2.997, 4.466, 27.434], [-4.505, -0.013, 27.44], [-6.08, -4.452, 27.382], [-3.733, 2.213, 27.435], [-5.32, -2.235, 27.438], [-2.223, 6.677, 27.382], [-5.317, 3.977, 27.434], [-6.837, -0.418, 27.441], [-2.206, 0.437, 27.383]]}, "structure_relaxed_in_r2scan": {"lattice_angstrom": [[-1.538, 7.993, 0.0], [-6.153, -5.329, 0.0], [-0.937, -3.552, 42.642]], "species": ["Y", "Y", "Y", "Ni", "Ni", "Ni", "Ni", "Ni", "Ni", "Ni", "Ni", "Ni", "Ni", "Ni", "Ni", "Ni", "Ni", "Ni", "Si", "Si", "Si", "Si", "Si", "Si", "Si", "C", "C", "C", "C", "C", "C", "C", "Si", "Si", "Si", "Si", "Si", "Si", "Si", "C", "C", "C", "C", "C", "C", "C", "Si", "Si", "Si", "Si", "Si", "Si", "Si", "C", "C", "C", "C", "C", "C", "C", "Si", "Si", "Si", "Si", "Si", "Si", "Si", "C", "C", "C", "C", "C", "C", "C", "Si", "Si", "Si", "Si", "Si", "Si", "Si", "C", "C", "C", "C", "C", "C", "C", "Si", "Si", "Si", "Si", "Si", "Si", "Si", "C", "C", "C", "C", "C", "C", "C", "Si", "Si", "Si", "Si", "Si", "Si", "Si", "C", "C", "C", "C", "C", "C", "C", "Si", "Si", "Si", "Si", "Si", "Si", "Si", "C", "C", "C", "C", "C", "C", "C", "Si", "Si", "Si", "Si", "Si", "Si", "Si", "Ni", "Ni", "Ni", "Si", "Ni", "Y", "Y", "Y", "Ni", "Ni", "Ni", "Ni", "Ni", "Ni", "Ni", "Ni", "Ni", "Y", "Y", "Y", "Ni", "Ni", "Ni", "Y", "Y", "Y", "Ni", "Ni", "Ni", "Ni", "Ni", "Ni", "Ni", "Ni", "Ni", "Ni", "Ni", "Ni", "Y", "Y", "Y", "Ni", "Ni", "Ni", "Ni", "Ni", "Ni", "Ni", "Ni", "Ni", "Ni", "Ni", "Ni", "Y", "Y", "Y", "Ni", "Ni", "Ni", "Y", "Y", "Y", "Ni", "Ni", "Ni", "Ni", "Ni", "Ni", "Ni", "Ni", "Ni"], "cartesian_positions_angstrom": [[-2.185, 1.641, -13.232], [-6.721, 1.075, -13.23], [-3.388, -2.721, -13.225], [-1.549, -0.881, -13.177], [-4.62, 2.659, -13.181], [-6.142, -1.774, -13.185], [-4.282, -0.155, -13.142], [-5.673, -4.2, -13.139], [-2.334, 4.351, -13.134], [-2.944, -0.514, -11.103], [-2.688, 5.71, -11.1], [-0.519, 0.149, -11.1], [-4.606, 1.27, -11.103], [-3.423, 3.374, -11.108], [-5.824, 3.346, -11.102], [-4.868, -2.276, -11.043], [-6.365, -0.425, -11.047], [-1.072, 2.688, -11.048], [-4.596, 4.821, -9.887], [-2.759, 1.574, -9.891], [-6.504, 1.599, -9.896], [-5.895, -3.686, -9.692], [-4.625, -0.6, -9.694], [-1.788, 4.282, -9.693], [-1.543, -0.888, -9.512], [-4.613, 4.506, -7.949], [-6.214, 1.747, -7.954], [-3.023, 1.743, -7.95], [-6.107, -3.567, -7.839], [-1.578, 4.408, -7.84], [-4.627, -0.837, -7.84], [-1.541, -0.887, -7.708], [-4.617, 2.665, -7.404], [-4.596, -2.637, -7.242], [-1.526, 2.635, -7.242], [-6.188, 0.005, -7.244], [-3.09, 0.026, -7.188], [-3.094, 5.307, -7.188], [-7.666, 2.663, -7.19], [-4.608, -2.653, -5.347], [-6.166, 0.001, -5.348], [-3.084, 0.01, -5.316], [-4.615, 2.664, -5.429], [0.012, 0.001, -5.316], [-1.532, 2.653, -5.346], [-3.081, 5.319, -5.315], [-6.146, -3.549, -4.713], [-1.54, 4.433, -4.713], [-4.622, -0.882, -4.713], [-6.141, 1.778, -4.728], [-1.538, -0.888, -4.708], [-3.084, 1.786, -4.728], [-4.62, 4.43, -4.728], [-6.153, -3.553, -2.831], [-1.538, 4.441, -2.831], [-4.615, -0.888, -2.831], [-6.153, 1.776, -2.831], [-1.538, -0.888, -2.831], [-3.077, 1.776, -2.831], [-4.615, 4.441, -2.831], [-1.538, 0.888, -2.204], [-3.077, 3.553, -2.204], [-6.153, -1.776, -2.204], [-1.538, 6.217, -2.204], [-3.077, -1.776, -2.204], [-4.615, 0.888, -2.204], [-6.153, 3.553, -2.204], [-1.538, 0.888, -0.317], [-3.077, 3.553, -0.317], [-6.153, -1.776, -0.317], [-1.538, 6.217, -0.317], [-3.077, -1.776, -0.317], [-4.615, 0.888, -0.317], [-6.153, 3.553, -0.317], [-4.615, -2.664, 0.314], [-6.153, 0.0, 0.314], [-3.077, 0.0, 0.314], [-4.615, 2.664, 0.314], [0.0, 0.0, 0.314], [-1.538, 2.664, 0.314], [-3.077, 5.329, 0.314], [-4.615, -2.664, 2.206], [-6.153, 0.0, 2.206], [-3.077, 0.0, 2.206], [-4.615, 2.664, 2.206], [0.0, 0.0, 2.206], [-1.538, 2.664, 2.206], [-3.077, 5.329, 2.206], [-1.538, 0.888, 2.831], [-3.077, 3.553, 2.831], [-6.153, -1.776, 2.831], [-1.538, 6.217, 2.831], [-3.077, -1.776, 2.831], [-4.615, 0.888, 2.831], [-6.153, 3.553, 2.831], [-1.548, 0.887, 4.712], [-3.072, 3.555, 4.712], [-6.155, -1.784, 4.714], [-1.534, 6.213, 4.724], [-3.079, -1.779, 4.714], [-4.62, 0.897, 4.722], [-6.163, 3.544, 4.721], [-6.169, -3.564, 5.349], [-1.53, 4.434, 5.354], [-4.622, -0.883, 5.332], [-6.157, 1.775, 5.377], [-1.535, -0.889, 5.339], [-3.079, 1.787, 5.35], [-4.618, 4.43, 5.331], [-4.622, 4.424, 7.199], [-4.623, -0.88, 7.201], [-1.534, -0.89, 7.214], [-6.177, -3.571, 7.238], [-1.527, 4.432, 7.247], [-3.08, 1.794, 7.242], [-6.159, 1.773, 7.3], [-4.626, -2.667, 7.782], [-3.074, 0.002, 7.81], [-3.088, 5.318, 7.815], [-1.539, 2.665, 7.91], [-4.616, 2.675, 7.914], [-6.146, -0.016, 7.918], [-1.559, 7.984, 7.93], [-4.641, -2.65, 9.611], [-3.118, 5.303, 9.658], [-3.062, 0.009, 9.664], [-6.132, -0.028, 9.858], [-4.62, 2.69, 9.86], [-1.573, 7.974, 9.871], [-1.534, 2.672, 9.866], [-4.501, -0.935, 10.34], [-4.706, 4.56, 10.393], [-3.078, 1.723, 10.384], [-1.629, -0.999, 10.413], [-6.068, -3.519, 10.462], [-1.623, 4.506, 10.467], [-6.16, 1.762, 10.561], [-3.11, -1.58, 12.325], [-4.802, -3.553, 12.552], [-2.056, 5.505, 12.612], [-3.734, 0.676, 12.758], [-5.917, 1.66, 12.795], [-5.972, -1.167, 12.855], [-0.81, 0.242, 12.886], [-3.767, 3.503, 12.878], [-3.98, -2.66, 14.645], [-3.249, 5.817, 14.644], [-3.232, -0.464, 14.665], [-2.455, 1.787, 14.698], [-6.283, 3.126, 14.707], [-7.101, 0.915, 14.757], [-6.296, -3.115, 14.806], [-1.729, 4.023, 14.817], [-4.768, 1.332, 14.814], [-4.026, 3.593, 16.191], [-5.514, -0.889, 16.18], [-0.95, -0.015, 16.189], [-1.45, 2.667, 16.893], [-2.989, -1.771, 16.881], [-6.054, 1.784, 16.903], [-5.045, -3.549, 17.637], [-1.949, 5.331, 17.631], [-3.497, 0.899, 17.638], [-6.575, -1.772, 19.051], [-1.96, -0.887, 19.047], [-5.038, 2.671, 19.057], [-1.193, 1.334, 19.051], [-4.27, 4.886, 19.048], [-5.802, 0.447, 19.053], [-2.731, 3.114, 19.063], [-4.269, -1.327, 19.064], [-7.345, 2.223, 19.068], [-4.016, 3.56, 21.078], [-5.553, -0.883, 21.081], [-0.94, -0.0, 21.075], [-5.037, -3.551, 21.088], [-1.961, 5.33, 21.087], [-3.497, 0.892, 21.092], [-1.442, 2.669, 21.094], [-2.984, -1.775, 21.092], [-6.053, 1.773, 21.099], [-5.039, 2.666, 23.127], [-6.58, -1.773, 23.12], [-1.965, -0.888, 23.114], [-4.272, 4.886, 23.123], [-5.808, 0.446, 23.127], [-1.194, 1.336, 23.113], [-2.732, 3.11, 23.112], [-4.272, -1.332, 23.114], [-7.347, 2.221, 23.1], [-5.047, -3.557, 24.538], [-1.964, 5.338, 24.539], [-3.494, 0.886, 24.54], [-4.017, 3.557, 25.29], [-5.555, -0.889, 25.293], [-0.942, 0.002, 25.244], [-1.452, 2.679, 26.0], [-2.999, -1.786, 26.002], [-6.05, 1.77, 26.003], [-2.992, 4.466, 27.461], [-4.499, -0.012, 27.461], [-6.08, -4.448, 27.399], [-3.728, 2.211, 27.461], [-5.317, -2.238, 27.461], [-2.215, 6.677, 27.401], [-5.32, 3.975, 27.467], [-6.838, -0.416, 27.474], [-2.2, 0.433, 27.415]]}}], "notes_on_the_results": {"notes": ["the chemical potentials given are in the middle of the range that the two crystals allow; the search could add or remove atoms at those, as if from a reservoir, and the interface energy includes what that gained; had the two crystals been their only source, with pure elements left over, the same cells would give about 1.6 J/m², or less if those elements reacted in turn"]}, "run_times": ["structure search with the learned potential PET-MAD, 2 runs (208 to 289 atoms): 988 to 1,460 s each on 16 vCPUs (AMD EPYC, Intel Xeon).", "r²SCAN relaxation in our DFT code (208 atoms): 149 s on 16 vCPUs (AMD EPYC).", "r²SCAN single point in our DFT code (208 atoms): 2,772 s on 16 vCPUs (AMD EPYC)."]}